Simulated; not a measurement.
{"formula": "ReGaSi", "space_group": "P4/nmm", "property": "lattice thermal conductivity", "of": {"temperature_K": 600}, "method": {"name": "the phonons' Boltzmann equation with three-phonon, four-phonon and isotope scattering, and wave-like tunnelling between branches, on forces from r²SCAN", "program": "The DFT code, phono3py 4.13 and FourPhonon 1.3, with our own scripts for the force constants", "known_error": "In our test of r²SCAN near 300 K on 44 crystals that are bonded in three dimensions, it lay typically 13% above single crystals' measured values and 50% above polycrystals', and one in ten was off by a factor of 2."}, "notes": ["The crystal is taken as perfectly ordered, and any mixing of its elements on one kind of site, as in a solid solution, would usually lower the conductivity, and greatly if their masses differ widely.", "The conductivity is a mean over directions, for the perfect lattice as it is at 0 K, whether or not that survives to this temperature.", "The force constants were fitted to the forces in 108 randomly displaced supercells, with Born charges found by perturbation theory with r²SCAN.", "The strongest bonds set the cubic forces' share, which says little of a loosely held atom.", "The carriers' medians are weighted by the heat that each mode carries, and that of the free path needn't be the product of the other two. These medians follow whichever modes still carry the heat, so more scattering can raise them.", "Branches are counted from the lowest at each wavevector.", "The phonons' mesh has 2,023 wavevectors, and a listed mode's share of the heat is that of all its equivalent wavevectors together. The modes nearest Γ also stand for the longer waves that the mesh misses, so their shares, and those of the lowest frequencies, depend on the mesh.", "Tunnelling between branches is in the conductivity, and is left out of the shares of the heat and of the medians.", "Wavevectors q are in the reciprocal axes of the conventional cell.", "The values leave out spin–orbit coupling.", "The remaining notes are on the crystal's structure and ground state.", "In an intermetallic compound, boride, carbide or silicide of a transition metal, the gap in r²SCAN can be too wide as well as too narrow."], "structure": {"origin_choice": 2, "cell": {"a": 3.189, "c": 8.026}, "sites": [["Re", "2c", 0.25, 0.25, 0.2299], ["Ga", "2c", 0.25, 0.25, 0.5858], ["Si", "2c", 0.25, 0.25, 0.9151]], "relaxed_in": "r²SCAN", "starting_structure": "a calculated one from the Materials Cloud three-dimensional crystals database, as copied in the data set Massive Atomic Diversity"}, "values": {"conductivity_W_per_m_K": 7.1, "conductivity_by_axis_W_per_m_K": {"a": 8.0, "b": 8.0, "c": 5.2}, "isotopically_pure_conductivity_W_per_m_K": 7.2, "conductivity_in_100_nm_grains_W_per_m_K": 5.5, "conductivity_by_axis_within_one_100_nm_grain_W_per_m_K": {"a": 6.3, "b": 6.3, "c": 3.8}, "frequency_below_which_heat_is_carried_in_100_nm_grains_cm-1": {"50%": 124, "90%": 208}, "percent_of_heat_by_the_lowest_three_branches_in_100_nm_grains": 52, "lattice_thermal_diffusivity_mm2_per_s": 2.4, "isochoric_heat_capacity_MJ_per_m3_K": 2.95, "heat_carriers": {"median_free_path_nm": 14, "median_speed_km_per_s": 2.8, "median_lifetime_ps": 5.0, "percent_of_heat_capacity_that_carries_half_the_heat": 2.7}, "frequency_below_which_heat_is_carried_cm-1": {"50%": 104, "90%": 195}, "percent_of_heat_by_frequency_cm-1": {"0 to 50": 19, "50 to 100": 28, "100 to 150": 24, "150 to 200": 20, "200 to 250": 2, "250 to 300": 0, "300 to 350": 2, "over 350": 4}, "percent_of_heat_by_branch": {"1": 19, "2": 17, "3": 25, "4": 6, "5": 7, "6": 4, "7 to 18": 23}, "modes_that_carry_the_most_heat": [{"branch": 3, "at": "q = (1/17, 0, 0)", "equivalent_wavevectors": 4, "frequency_cm-1": 37, "speed_km_per_s": 5.9, "lifetime_ps": 52, "percent_of_heat": 4.9}, {"branch": 3, "at": "q = (1/17, 0, 1/7)", "equivalent_wavevectors": 8, "frequency_cm-1": 53, "speed_km_per_s": 6.0, "lifetime_ps": 15, "percent_of_heat": 2.4}, {"branch": 3, "at": "q = (0, 0, 1/7)", "equivalent_wavevectors": 2, "frequency_cm-1": 36, "speed_km_per_s": 5.9, "lifetime_ps": 38, "percent_of_heat": 1.7}, {"branch": 1, "at": "q = (1/17, 0, 1/7)", "equivalent_wavevectors": 8, "frequency_cm-1": 31, "speed_km_per_s": 3.5, "lifetime_ps": 29, "percent_of_heat": 1.6}, {"branch": 2, "at": "q = (1/17, 0, 0)", "equivalent_wavevectors": 4, "frequency_cm-1": 25, "speed_km_per_s": 4.0, "lifetime_ps": 31, "percent_of_heat": 1.3}, {"branch": 3, "at": "q = (2/17, 1/17, 1/7)", "equivalent_wavevectors": 16, "frequency_cm-1": 89, "speed_km_per_s": 5.3, "lifetime_ps": 6.6, "percent_of_heat": 1.3}, {"branch": 1, "at": "q = (1/17, 0, 0)", "equivalent_wavevectors": 4, "frequency_cm-1": 24, "speed_km_per_s": 3.8, "lifetime_ps": 32, "percent_of_heat": 1.3}, {"branch": 3, "at": "q = (1/17, 1/17, 1/7)", "equivalent_wavevectors": 8, "frequency_cm-1": 65, "speed_km_per_s": 5.8, "lifetime_ps": 8.7, "percent_of_heat": 1.2}], "heat_capacity_weighted_anharmonic_linewidth_percent_of_frequency": 1.5, "cubic_forces_at_classical_thermal_displacements_percent_of_harmonic": 16, "four_phonon_percent_of_heat_carrying_phonons_scattering": 11, "tunnelling_percent_of_conductivity": 2}, "ground_state": {"method": "r²SCAN", "program": "dft", "energy_above_hull_meV_per_atom": 0, "magnetic_order": "none"}, "notes_on_the_results": {"notes": ["The conductivity would be 15% higher without four-phonon scattering, and 2% lower in the relaxation-time approximation.", "Our own correction for the longest sound waves, which phono3py's mesh samples poorly, gives 8% of the conductivity.", "The grains' walls are taken to scatter every phonon. The conductivity in grains includes 0.17 W/(m K) of tunnelling, which was calculated again with the walls' scattering added to the modes' widths. The values by axis within one grain include tunnelling.", "By the fitted force constants, the lowest optical mode at Γ is 133 cm⁻¹, moving the atoms mostly perpendicular to c, with 75% of its kinetic energy on Ga and 22% on Re; and the lowest mode of the waves that double the cell, at Z, is 79 cm⁻¹, moving the atoms mostly perpendicular to c, with 83% of its kinetic energy on Re and 13% on Si. A mode can be low because its atoms are heavy, so these shares needn't show which atom is held most loosely.", "A separate calculation of its harmonic spectrum, by frozen waves, found no imaginary mode at its own wavevectors."]}, "run_times": {"this_property": ["Drawing of randomly displaced supercells: 1 s on 4 vCPUs (Intel Xeon).", "r²SCAN single point, 112 runs: from 7 s (18 atoms, 72 k-points) to 33 s (30 atoms, 100 k-points) on 16 vCPUs (AMD EPYC), summing to 25 min.", "r²SCAN DFPT permittivity and Born charges with their ground state (6 atoms, 256 k-points, further k-points of its own for the field's response): 30 s on 4 vCPUs (AMD EPYC).", "phono3py and FourPhonon, phonon Boltzmann transport with three-phonon scattering and randomly sampled four-phonon processes, after a fit of force constants to given forces (6 atoms, 2,023 three-phonon q-points): 3.2 min on 16 vCPUs (Intel Xeon).", "Together these used 7.6 vCPU-hours."]}}